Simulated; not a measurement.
{"formula": "Hf3TiIn", "space_group": "Cmcm", "property": "optical response and colour of a metal", "method": {"name": "r²SCAN", "program": "dft", "known_error": "In our tests on 21 metals, its reflectance near 633 nm missed the measured one by 4 percentage points in the median, but by 19 to 28 in copper, TiN and AuAl₂, and in an earlier test by 38 in VN."}, "notes": ["The spectrum is that of independent particles, without local fields or spin–orbit coupling. The free electrons' damping isn't calculated, but taken as 0.1 eV. The transitions between bands are smeared by 0.1 eV, and their lifetimes, which would smooth peaks and dips, are left out.", "A reflectance is a flat surface's at normal incidence, and the colour is that of its mirror reflection in daylight. They and ε are means over polarisations. The film is free-standing and has that mean ε, and the sunlight is AM1.5G. The sphere is far smaller than the wavelength, and a value for a range is a mean over photon energy.", "The lowest plasmon is taken as the first energy at which ε₁ rises through zero with an ε₂ under 2, or under 5 if that zero is sharp. The strongest peak of energy loss can lie far higher. Over 8 eV ε₁ often grazes zero, so the plasmon can be many eV wide, and another zero could have counted. Its energy hasn't been tested against measurement."], "structure": {"cell": {"a": 4.16, "b": 22.954, "c": 4.395}, "sites": [["Hf", "4c", 0, 0.0501, 0.25], ["Hf", "4c", 0, 0.6585, 0.25], ["Hf", "4c", 0, 0.8443, 0.25], ["Ti", "4c", 0, 0.2524, 0.25], ["In", "4c", 0, 0.4445, 0.25]], "relaxed_in": "r²SCAN", "starting_structure": "a calculated one from the Alexandria database"}, "values": {"unscreened_plasma_energy_of_free_electrons_eV": 2.62, "least_unscreened_plasma_energy_over_polarisations_eV": 1.92, "polarisation_of_plasmon_and_onset": "along c", "lowest_plasmon_eV": 16.39, "interband_onset_eV": null, "reflectance_percent": {"450 nm": 51, "550 nm": 55, "633 nm": 58, "650 nm": 58}, "permittivity_at_633_nm": {"ε1": -3.0, "ε2": 22}, "interband_ε2": {"0.5 eV": 75, "0.75 eV": 52, "1 eV": 44, "1.25 eV": 35, "1.5 eV": 31, "2 eV": 21, "3 eV": 13, "5 eV": 8.5}, "plasmonic_quality_−ε1/ε2_at_633_nm": 0.14, "colour_CIELAB": {"L*": 79, "a*": 1, "b*": 4, "C*": 4}, "sunlight_absorbed_by_an_opaque_piece_percent": 41, "daylight_through_a_10_nm_film_percent": 23, "width_of_hyperbolic_range_eV": 0.0, "absorption_of_a_small_sphere_in_water_um2_per_um3": {"400 to 700 nm": 16, "700 to 1350 nm": 4.3}, "mean_interband_ε2_from_800_to_2500_nm": 45}, "ground_state": {"method": "r²SCAN", "program": "dft", "energy_above_hull_meV_per_atom": 56, "magnetic_order": "none"}, "notes_on_the_results": {"notes": ["The free electrons' plasma energy is 2.62 eV (2.8 along a, 1.9 along b and 3.0 along c). The plasmon is given for light polarised along c, where the crystal conducts best. That polarisation's ε₁ first rises through zero at 2.69 eV, but with an ε₂ of 14 that is too damped to count as a plasmon. The lowest zero that is sharp, or has little loss, is the plasmon at 16.39 eV.", "For light polarised along c, the ε₂ of the transitions between bands is already over 1 at 0.3 eV, the lowest energy that is looked at, so no onset is given. A clear window, in which it stays under 1 just above the plasmon, is looked for only where the plasmon lies under 5 eV.", "At 633 nm, depending on the polarisation, it reflects 59% along a, 57% along b and 57% along c, a contrast of 2 points.", "The absorption of a small sphere of it in water has no strong, clear peak between 0.5 and 5 eV, but rises to 62 μm² per μm³ by 5 eV. The sphere's plasmon needs ε₁ near −3.5 and a small ε₂.", "From 0.3 eV, the lowest energy that is looked at, to 1.74 eV, ε₁ is negative for one polarisation and positive for another, and that is the widest of several such stretches. But to count as hyperbolic it has to be larger in size than ε₂ in both, and no such range is 0.05 eV wide. Within that stretch it comes nearest at 0.37 eV, where ε is −33 + 100i along a, 31 + 94i along b and −29 + 110i along c."]}, "run_times": {"this_property": ["r²SCAN single point with independent-particle optics (10 atoms, 384 k-points, 192-point k-mesh for the optics, 204 bands, k·p interpolation between the k-points): 5.2 min on 4 vCPUs (Intel Xeon)."]}}